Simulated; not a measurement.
{"series": "The cleavage of hcp Zn", "what_changes": "the plane", "about": "These values are gathered from the members' own records, and the series may have further members that aren't given here. A pair of members is compared in the methods that have both. The methods disagree on it if two put it in opposite orders, each by more than any stated margin, and it's otherwise too close to tell if one is within that margin. Signs are counted likewise. A percentage is null where the mean size is within the margin. Agreement between methods doesn't show that they're right.", "quantities": [{"quantity": "the lowest relaxed work of separation, in J/m²", "methods_and_checks": ["The work of separation is the energy to part the crystal at a cut, per unit area, and so is the sum of the two new faces' energies. The rigid one moves the two sides apart with no atom relaxed, and the traction is its slope with the opening. r²SCAN relaxed a member in VASP 6.6.1 (a patched build), and any other functional is a single point on its structures, strained to its own lattice but for HSE06 and r²SCAN+rVV10. The main method missed its check against published measurements, most of them taken from abstracts or at second hand: Griffith's toughness was off by 64% (1.3 MPa√m) at the median of 12 measured planes of metallic crystals, and too low in 9, as plastic flow adds to the real one, and the order was right in 60% of the pairs whose measurements differ by over 30%. The plane of lowest toughness was one that is seen to cleave most readily in 36 of 47 crystals."], "members": [{"member": "(0 0 0 1)", "r2SCAN": 0.709, "PBEsol": 0.931, "RPBE": 0.381, "r2SCAN+rVV10": 1.12}, {"member": "(1 0 -1 0)", "note": "The clean slab's relaxation reaches its held middle, whose bonds changed by up to 6.2% and whose forces reach 0.4 eV/Å. So a thicker slab may give a lower work.", "r2SCAN": 1.722, "PBEsol": 1.75, "RPBE": 1.164, "r2SCAN+rVV10": 2.18}, {"member": "(1 1 -2 0)", "note": "The wider slab's relaxation reaches its held middle, whose bonds changed by up to 28.1% and whose forces reach 0.3 eV/Å. So a thicker slab may give a lower work.", "r2SCAN": 1.576, "PBEsol": 1.787, "RPBE": 1.089, "r2SCAN+rVV10": 2.07}], "agreement": {"margin": 0.03, "all methods": {"on_each_member's_sign": {"agree": 3, "disagree": 0}, "on_each_pair's_order": {"agree": 2, "disagree": 1}}, "PBEsol against r2SCAN": {"on_each_member's_sign": {"agree": 3, "disagree": 0}, "on_each_pair's_order": {"agree": 2, "disagree": 1}, "mean_difference": 0.154, "mean_absolute_difference_as_percent_of_the_mean_size": 11.5, "mean_absolute_difference_in_changes_between_members_as_percent_of_their_mean_size": 19.2}, "RPBE against r2SCAN": {"on_each_member's_sign": {"agree": 3, "disagree": 0}, "on_each_pair's_order": {"agree": 3, "disagree": 0}, "mean_difference": -0.458, "mean_absolute_difference_as_percent_of_the_mean_size": 34.3, "mean_absolute_difference_in_changes_between_members_as_percent_of_their_mean_size": 22.7}, "r2SCAN+rVV10 against r2SCAN": {"on_each_member's_sign": {"agree": 3, "disagree": 0}, "on_each_pair's_order": {"agree": 3, "disagree": 0}, "mean_difference": 0.454, "mean_absolute_difference_as_percent_of_the_mean_size": 34.0, "mean_absolute_difference_in_changes_between_members_as_percent_of_their_mean_size": 8.2}}}, {"quantity": "the rigid work of separation, in J/m²", "methods_and_checks": ["The work of separation is the energy to part the crystal at a cut, per unit area, and so is the sum of the two new faces' energies. The rigid one moves the two sides apart with no atom relaxed, and the traction is its slope with the opening. r²SCAN relaxed a member in VASP 6.6.1 (a patched build), and any other functional is a single point on its structures, strained to its own lattice but for HSE06 and r²SCAN+rVV10. The main method missed its check against published measurements, most of them taken from abstracts or at second hand: Griffith's toughness was off by 64% (1.3 MPa√m) at the median of 12 measured planes of metallic crystals, and too low in 9, as plastic flow adds to the real one, and the order was right in 60% of the pairs whose measurements differ by over 30%. The plane of lowest toughness was one that is seen to cleave most readily in 36 of 47 crystals."], "members": [{"member": "(0 0 0 1)", "r2SCAN": 0.72, "PBEsol": 0.926, "RPBE": 0.396, "r2SCAN+rVV10": 1.167}, {"member": "(1 0 -1 0)", "note": "The clean slab's relaxation reaches its held middle, whose bonds changed by up to 6.2% and whose forces reach 0.4 eV/Å. So a thicker slab may give a lower work.", "r2SCAN": 2.03, "PBEsol": 2.06, "RPBE": 1.373, "r2SCAN+rVV10": 2.48}, {"member": "(1 1 -2 0)", "note": "The wider slab's relaxation reaches its held middle, whose bonds changed by up to 28.1% and whose forces reach 0.3 eV/Å. So a thicker slab may give a lower work.", "r2SCAN": 2.63, "PBEsol": 2.63, "RPBE": 1.791, "r2SCAN+rVV10": 3.08}], "agreement": {"margin": 0.03, "all methods": {"on_each_member's_sign": {"agree": 3, "disagree": 0}, "on_each_pair's_order": {"agree": 3, "disagree": 0}}, "PBEsol against r2SCAN": {"on_each_member's_sign": {"agree": 3, "disagree": 0}, "on_each_pair's_order": {"agree": 3, "disagree": 0}, "mean_difference": 0.0787, "mean_absolute_difference_as_percent_of_the_mean_size": 4.4, "mean_absolute_difference_in_changes_between_members_as_percent_of_their_mean_size": 10.8}, "RPBE against r2SCAN": {"on_each_member's_sign": {"agree": 3, "disagree": 0}, "on_each_pair's_order": {"agree": 3, "disagree": 0}, "mean_difference": -0.607, "mean_absolute_difference_as_percent_of_the_mean_size": 33.8, "mean_absolute_difference_in_changes_between_members_as_percent_of_their_mean_size": 27.0}, "r2SCAN+rVV10 against r2SCAN": {"on_each_member's_sign": {"agree": 3, "disagree": 0}, "on_each_pair's_order": {"agree": 3, "disagree": 0}, "mean_difference": 0.449, "mean_absolute_difference_as_percent_of_the_mean_size": 25.0, "mean_absolute_difference_in_changes_between_members_as_percent_of_their_mean_size": 0.2}}}, {"quantity": "the peak of the rigid traction, in GPa", "methods_and_checks": ["The work of separation is the energy to part the crystal at a cut, per unit area, and so is the sum of the two new faces' energies. The rigid one moves the two sides apart with no atom relaxed, and the traction is its slope with the opening. r²SCAN relaxed a member in VASP 6.6.1 (a patched build), and any other functional is a single point on its structures, strained to its own lattice but for HSE06 and r²SCAN+rVV10. The main method missed its check against published measurements, most of them taken from abstracts or at second hand: Griffith's toughness was off by 64% (1.3 MPa√m) at the median of 12 measured planes of metallic crystals, and too low in 9, as plastic flow adds to the real one, and the order was right in 60% of the pairs whose measurements differ by over 30%. The plane of lowest toughness was one that is seen to cleave most readily in 36 of 47 crystals."], "members": [{"member": "(0 0 0 1)", "r2SCAN": 4.1, "PBEsol": 6.04, "RPBE": 3.25, "r2SCAN+rVV10": 5.46}, {"member": "(1 0 -1 0)", "note": "The clean slab's relaxation reaches its held middle, whose bonds changed by up to 6.2% and whose forces reach 0.4 eV/Å. So a thicker slab may give a lower work.", "r2SCAN": 15.8, "PBEsol": 14.9, "RPBE": 11.0, "r2SCAN+rVV10": 17.0}, {"member": "(1 1 -2 0)", "note": "The wider slab's relaxation reaches its held middle, whose bonds changed by up to 28.1% and whose forces reach 0.3 eV/Å. So a thicker slab may give a lower work.", "r2SCAN": 16.6, "PBEsol": 15.9, "RPBE": 11.6, "r2SCAN+rVV10": 17.8}], "agreement": {"margin": 0.3, "all methods": {"on_each_member's_sign": {"agree": 3, "disagree": 0}, "on_each_pair's_order": {"agree": 3, "disagree": 0}}, "PBEsol against r2SCAN": {"on_each_member's_sign": {"agree": 3, "disagree": 0}, "on_each_pair's_order": {"agree": 3, "disagree": 0}, "mean_difference": 0.113, "mean_absolute_difference_as_percent_of_the_mean_size": 9.7, "mean_absolute_difference_in_changes_between_members_as_percent_of_their_mean_size": 22.7}, "RPBE against r2SCAN": {"on_each_member's_sign": {"agree": 3, "disagree": 0}, "on_each_pair's_order": {"agree": 3, "disagree": 0}, "mean_difference": -3.55, "mean_absolute_difference_as_percent_of_the_mean_size": 29.2, "mean_absolute_difference_in_changes_between_members_as_percent_of_their_mean_size": 33.2}, "r2SCAN+rVV10 against r2SCAN": {"on_each_member's_sign": {"agree": 3, "disagree": 0}, "on_each_pair's_order": {"agree": 3, "disagree": 0}, "mean_difference": 1.25, "mean_absolute_difference_as_percent_of_the_mean_size": 10.3, "mean_absolute_difference_in_changes_between_members_as_percent_of_their_mean_size": 1.3}}}, {"quantity": "Griffith's toughness at its least, in MPa√m", "methods_and_checks": ["The work of separation is the energy to part the crystal at a cut, per unit area, and so is the sum of the two new faces' energies. The rigid one moves the two sides apart with no atom relaxed, and the traction is its slope with the opening. r²SCAN relaxed a member in VASP 6.6.1 (a patched build), and any other functional is a single point on its structures, strained to its own lattice but for HSE06 and r²SCAN+rVV10. The main method missed its check against published measurements, most of them taken from abstracts or at second hand: Griffith's toughness was off by 64% (1.3 MPa√m) at the median of 12 measured planes of metallic crystals, and too low in 9, as plastic flow adds to the real one, and the order was right in 60% of the pairs whose measurements differ by over 30%. The plane of lowest toughness was one that is seen to cleave most readily in 36 of 47 crystals."], "members": [{"member": "(0 0 0 1)", "r2SCAN": 0.223}, {"member": "(1 0 -1 0)", "note": "The clean slab's relaxation reaches its held middle, whose bonds changed by up to 6.2% and whose forces reach 0.4 eV/Å. So a thicker slab may give a lower work.", "r2SCAN": 0.476}, {"member": "(1 1 -2 0)", "note": "The wider slab's relaxation reaches its held middle, whose bonds changed by up to 28.1% and whose forces reach 0.3 eV/Å. So a thicker slab may give a lower work.", "r2SCAN": 0.455}]}]}